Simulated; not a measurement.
{"formula": "Rb3HTe2O8", "space_group": "C2/m", "property": "relaxed structure and formation energy", "method": {"name": "r²SCAN", "program": "dft", "known_error": "On oxides and halides in our tests, it missed measured formation enthalpies by 0.07 eV per atom and volumes by 1% on average. Its competing phases and elements may have used any of our builds. Put on one zero, their energies agreed within 0.13 meV per atom in nine of ten, but about one magnetic run in fifty ended in another state."}, "notes": ["The values with spin–orbit coupling rest on a further run, with no atom moved. All the others leave it out.", "The hull is built from a list of measured and predicted phases of these elements, in the same method. Most of those were relaxed by a learned potential and then loosely by DFT, which in a few left the potential's cell as it was.", "A label such as Rb1 counts that element's sites, in the structure's order.", "The formation energy is relative to bcc Rb, H₂ molecules, trigonal Te and O₂ molecules.", "Our list of phases has no other structure of this formula, so none was compared.", "The gap in r²SCAN is typically 20 to 30% too narrow, by our tests."], "values": {"formation_energy_eV_per_atom": -1.354, "energy_above_hull_meV_per_atom": 57, "cohesive_energy_eV_per_atom": 3.63, "band_gap_eV": 3.34, "gap_is_direct": false, "least_direct_gap_eV": 3.36, "density_g_per_cm3": 4.03, "volume_Å3_per_atom": 18.87, "magnetic_order": "none", "formation_energy_with_spin_orbit_eV_per_atom": -1.345, "band_gap_with_spin_orbit_eV": 3.34, "least_direct_gap_with_spin_orbit_eV": 3.36, "dimensions_of_bonding": 3, "is_polar": false, "nearest_neighbours_Å": {"H–O": 1.22, "Te–O": 1.81, "Rb–O": 2.84}, "neighbours": {"Rb1 and Rb2": "10 O at 2.84 to 3.38 Å", "H": "2 O at 1.22 Å (180° apart)", "Te": "4 O (3 at 1.81 and 1 at 1.87 Å) [TeO₄ tetrahedron, angles 104 to 113°]", "O1": "1 Te at 1.81 Å and 4 Rb (1 at 2.84, 1 at 3.26 and 2 at 3.33 Å)", "O2": "1 H at 1.22 Å, 1 Te at 1.87 Å and 3 Rb (1 at 3.11 and 2 at 3.38 Å)", "O3": "1 Te at 1.81 Å and 4 Rb at 2.85 to 3.24 Å"}, "shortest_distances_of_other_pairs_Å": {"Rb–Rb": 3.94}, "lowest_mixture_of_other_formulas": [{"formula": "Rb2Te2O7", "space_group": "Pbam", "share_of_atoms": 0.393, "formation_energy_eV_per_atom": -1.35, "structure_is_by_analogy": true}, {"formula": "Rb2TeO4", "space_group": "P4_122", "share_of_atoms": 0.375, "formation_energy_eV_per_atom": -1.517, "structure_is_by_analogy": true}, {"formula": "Rb2H4TeO6", "space_group": "C2/c", "share_of_atoms": 0.232, "formation_energy_eV_per_atom": -1.339, "structure_is_by_analogy": true}], "energy_above_that_mixture_meV_per_atom": 57}, "structure": {"cell": {"a": 10.999, "b": 6.303, "c": 8.402, "beta": 114.91}, "sites": [["Rb", "2a", 0, 0, 0], ["Rb", "4i", 0.1973, 0, 0.6004], ["H", "2b", 0, 0.5, 0], ["Te", "4i", 0.4244, 0, 0.2363], ["O", "4i", 0.2689, 0, 0.2609], ["O", "4i", 0.3886, 0, 0.9978], ["O", "8j", 0.0218, 0.2608, 0.3201]], "relaxed_in": "r²SCAN", "before_relaxation": {"source": "a calculated one, made by putting other elements into a structure from the Materials Project or the Crystallography Open Database and relaxing it with the learned potential PET-OMat", "space_group": "C2/m", "cell": {"a": 11.424, "b": 6.472, "c": 8.775, "beta": 117.73}, "sites": [["Rb", "2a", 0, 0, 0], ["Rb", "4i", 0.1945, 0, 0.6121], ["H", "2b", 0, 0.5, 0], ["Te", "4i", 0.4288, 0, 0.2329], ["O", "4i", 0.2718, 0, 0.2417], ["O", "4i", 0.3924, 0, 0.9988], ["O", "8j", 0.0261, 0.2634, 0.3223]]}}, "notes_on_the_results": {"notes": ["DFT reaches this structure both by itself and after a learned potential has taken the relaxation's first steps. No distortion of lower symmetry was looked for, except any that an order of spins or orbitals brings, so the crystal may be unstable against one.", "No moments survive from a start with parallel spins.", "The band gap is indirect, from the zone-boundary point k = (0, 0, 0.5) to Γ. The least direct gap lies at Γ. Here k is in the reciprocal axes of the conventional cell."]}, "run_times": {"relaxation_and_ground_state": ["The learned potential PET-MAD, first guess at the structure, which DFT may not use (14 atoms): 14 s on 4 vCPUs (AMD EPYC).", "r²SCAN single point, 4 runs (14 atoms): from 12 s (30 k-points) to 33 s (144 k-points) on 4 vCPUs (Intel Xeon), summing to 98 s.", "r²SCAN relaxation (14 atoms, 45 k-points, 5 steps): 6 s on 16 vCPUs (Intel Xeon).", "r²SCAN relaxation (14 atoms, 3×3×3 k-mesh, 7 steps): 27 s on 4 vCPUs (Intel Xeon).", "r²SCAN single point with band energies (14 atoms, 45 k-points, bands at 87 k-points): 11 s on 16 vCPUs (Intel Xeon).", "r²SCAN single point with band energies (14 atoms, 45 k-points, bands at 27 k-points): 17 s on 4 vCPUs (Intel Xeon).", "r²SCAN+SOC single point with band energies (14 atoms, 30 k-points, bands at 11 k-points): 7 s on 16 vCPUs (AMD EPYC).", "Together these used 17 vCPU-minutes."]}}